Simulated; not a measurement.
{"formula": "Ga7AlP8", "space_group": "F-43m", "property": "band gap under pressure", "method": {"name": "r²SCAN, from cells of slightly less and more volume with the shape and atoms relaxed, at 0 K", "program": "dft", "known_error": "In our tests of r²SCAN on nine mostly stiff crystals without moments, the gap's dE/d ln V was on average 1.0 eV from the measured one and its dE/dP 7 meV per GPa, though a soft crystal's error per GPa can be many times that."}, "notes": ["The remaining notes are on the crystal's structure and ground state.", "The gap in r²SCAN is typically 20 to 30% too narrow, by our tests."], "structure": {"cell": {"a": 10.912}, "sites": [["Ga", "4a", 0, 0, 0], ["Ga", "24g", 0.0001, 0.25, 0.25], ["Al", "4b", 0.5, 0.5, 0.5], ["P", "16e", 0.375, 0.375, 0.375], ["P", "16e", 0.875, 0.875, 0.875]], "relaxed_in": "r²SCAN", "starting_structure": "an ordered model of a disordered alloy, made by putting other elements into a structure from the Materials Project or the Crystallography Open Database and relaxing it with the learned potential PET-OMat"}, "values": {"gap_slope_with_pressure_meV_per_GPa": -17.8, "gap_slope_with_log_volume_eV": 1.56, "least_direct_gap_slope_with_log_volume_eV": null, "hydrostatic_bulk_modulus_GPa": 88.0}, "ground_state": {"method": "r²SCAN", "program": "dft", "energy_above_hull_meV_per_atom": 2, "band_gap_eV": 1.86, "magnetic_order": "none"}, "notes_on_the_results": {"notes": ["With 2% less and more volume (steps of 0.02 in ln V), and the shape and atoms relaxed, the pressure changes by +1.84 and −1.68 GPa, which is a bulk modulus of 88.0 GPa.", "The r²SCAN gap changes by −33 meV when squeezed and by +30 meV when stretched, so dE/d ln V is 1.56 eV and dE/dP is −17.8 meV per GPa.", "The least direct gap is given no slope, since the cell folds the bands of a smaller one."]}, "run_times": {"this_property": ["r²SCAN relaxation in a fixed cell, 3 runs (16 atoms, 5×5×5 k-mesh): from 7 s (1 step) to 9 s (3 steps) on 16 vCPUs (AMD EPYC), summing to 25 s.", "r²SCAN single point with band energies, 3 runs (16 atoms, 3×3×3 k-mesh, bands at 10 k-points): 10 s each on 4 vCPUs (AMD EPYC), summing to 30 s.", "Together these used 8.7 vCPU-minutes."]}}